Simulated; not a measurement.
{"formula": "BaH2At", "space_group": "Fmmm", "property": "band gap", "method": {"name": "HSE06, without phonons or spin–orbit coupling, but for the values that name the coupling", "program": "dft", "known_error": "We have no test against measurement on compounds of At, and in our tests on ten ionic halides to which it gave 4 to 6 eV, HSE06 was 1.1 to 2.6 eV narrower than the measured band gap."}, "notes": ["HSE06's band edges were sought on its k-mesh, at points where the ground state's bands lie at or near their edges, and where its own levels pointed to a narrower gap. So a place that symmetry doesn't fix is usually taken from those bands, and is only rough.", "The change that spin–orbit coupling makes to the gap is from HSE06 made self-consistent with it.", "Coordinates of k are in the reciprocal axes of the conventional cell.", "The remaining notes are on the crystal's structure and ground state.", "Nearly all the compounds of At from which the hull is built are copies of like elements' compounds, so a missing competing phase is likelier than usual.", "Spin–orbit coupling, left out unless a result names it, is strong in At. In our r²SCAN tests it raised four astatides' formation energies by 0.2 eV per At atom, lowered KAtF₄'s by as much, and narrowed the astatides' gaps by up to 0.9 eV."], "structure": {"cell": {"a": 6.571, "b": 6.587, "c": 19.809}, "sites": [["Ba", "8i", 0, 0, 0.1832], ["H", "8f", 0.25, 0.25, 0.25], ["H", "8g", 0.057, 0, 0], ["At", "8i", 0, 0, 0.3945]], "relaxed_in": "r²SCAN+rVV10", "starting_structure": "a guess, made by putting other elements into another crystal's structure, with its cell estimated from like compounds, by learned potentials and a fit to DFT's volumes"}, "values": {"band_gap_eV": 3.69, "gap_type": "indirect", "valence_top_at": "near k = (0.02, 0.21, 1)", "conduction_bottom_at": "Γ", "least_direct_gap_eV": 3.76, "least_direct_gap_at": "zone-boundary point k = (0, 0, 1)", "band_gap_with_spin_orbit_eV": 3.22, "least_direct_gap_with_spin_orbit_eV": 3.26}, "ground_state": {"method": "r²SCAN+rVV10", "program": "dft", "energy_above_hull_meV_per_atom": 25, "band_gap_eV": 3.24, "band_gap_with_spin_orbit_eV": 2.84, "magnetic_order": "none"}, "notes_on_the_results": {"notes": ["The remaining notes are on the crystal's structure and ground state.", "The crystal's relaxation began in space group Cm with 8 atoms in the primitive cell, and ended within 0.03 Å of the higher symmetry of space group Fmmm."]}, "run_times": {"this_property": ["HSE06 single point with band energies, 2 runs (8 atoms, 30 k-points, bands at 2 k-points): 10 to 19 s each on 16 vCPUs.", "HSE06+SOC single point with band energies (8 atoms, 30 k-points, bands at 2 k-points): 8.5 min on 16 vCPUs (Intel Xeon).", "Together these used 2.4 vCPU-hours."]}}